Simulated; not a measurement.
{"formula": "MgRuZn2", "space_group": "P4/mmm", "property": "plasma frequency and Fermi velocity", "method": {"name": "r²SCAN", "program": "The DFT code and BoltzTraP2 26.3.1", "known_error": "In our tests on 28 metals, its plasma frequencies missed the measured ones by 13% in the median and were mostly too high, most of all in the magnets Fe and FeSn, at 1.7 and 2.6 times the measured."}, "notes": ["BoltzTraP2 interpolated the bands from 320 irreducible k-points. The sums over the Fermi surface are at 300 K, without spin–orbit coupling. The plasma frequency is Drude's, unscreened. All electrons are taken to have one mean free path λ, which isn't calculated. Correlations that make electrons heavier are left out.", "These are the figures of the magnetic order that is given, and can change much with that order.", "The remaining notes are on the crystal's structure and ground state.", "r²SCAN can give a metal moments that are too large, or that the real one lacks, and can choose the wrong order."], "caution": "The crystal's structure or ground state is in some doubt; see the notes after the results.", "structure": {"cell": {"a": 3.952, "c": 3.669}, "sites": [["Mg", "1a", 0, 0, 0], ["Ru", "1c", 0.5, 0.5, 0], ["Zn", "2e", 0, 0.5, 0.5]], "relaxed_in": "r²SCAN", "starting_structure": "a calculated one from the Alexandria database"}, "values": {"plasma_frequency_eV": 5.3, "rms_fermi_velocity_1e5_m_per_s": 6.09, "resistivity_times_mean_free_path_1e-16_ohm_m2": 11.4, "lowest_plasma_frequency_eV": 4.49, "highest_plasma_frequency_eV": 5.67, "resistivity_times_mean_free_path_along_best_axis_1e-16_ohm_m2": 9.91, "resistivity_times_mean_free_path_along_worst_axis_1e-16_ohm_m2": 16.1, "spin_polarisation_of_current_percent": 13}, "ground_state": {"method": "r²SCAN", "program": "dft", "energy_above_hull_meV_per_atom": 82, "magnetic_order": "ferromagnetic", "kind_of_order_is_decided_in_this_method": false}, "notes_on_the_results": {"notes": ["The plasma frequency is 5.67 eV in the ab plane and 4.49 along c, with a root mean square of 5.30.", "The resistivity times λ is 9.91 × 10⁻¹⁶ Ω m² in the ab plane and 16.1 along c, with a harmonic mean of 11.4.", "The mean plasma frequency is 3.99 eV for the majority spin and 3.50 eV for the minority spin, which add in squares. In these sums the two spins have 0.15 and 0.26 states per eV and atom, with root-mean-square velocities of 7.51 and 5.06 × 10⁵ m/s. With one relaxation time, the current's spin polarisation is 13%, in favour of the majority spin.", "The remaining notes are on the crystal's structure and ground state.", "The magnetic order is undecided, since the lowest states are too close to rank with confidence.", "The ground state leaves out spin–orbit coupling, which is strong on Ru, and can change or remove the moments, and with them the order and any gap."]}, "run_times": {"this_property": ["r²SCAN single point with band energies, 3 runs (4 atoms, 3,600 k-points, spin-polarised): from 7 s (bands at 135 k-points) to 13 s (bands at 320 k-points) on 16 vCPUs, summing to 33 s.", "BoltzTraP2, band interpolation and Boltzmann transport, 2 runs (4 atoms, 6 bands): 13 s (135 irreducible k-points) and 13 s (320 irreducible k-points) on 4 vCPUs (AMD EPYC).", "Together these used 11 vCPU-minutes."]}}